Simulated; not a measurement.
{"formula": "La2AuAs2O", "space_group": "C2/m", "property": "infrared spectrum", "method": {"name": "r²SCAN, from the harmonic vibrations at Γ and the Born charges", "program": "dft", "known_error": "In our tests of r²SCAN on 200 measured infrared and Raman lines of 41 crystals, half of the frequencies were within 1.6% and nine in ten within 7%, soft ones worst, but no intensity was compared with a measurement."}, "notes": ["By symmetry, the optical modes are 12Ag + 6Bg, seen in Raman spectra alone; and 5Au + 10Bu, seen in infrared spectra alone.", "Only a few kinds of bond are examined in naming a mode's motion, so it may also stretch others.", "The lines are at their harmonic, transverse frequencies. Stability away from Γ wasn't calculated. Intensities are areas, averaged over directions and for a mole of the formula as it's written. A relative one has the largest as 100, and is null where symmetry forbids the line. Brackets give the direction of the field that is absorbed. Only the main shares of the kinetic energy are given.", "The values leave out spin–orbit coupling."], "caution": "Some of these results are doubtful; see the notes after them.", "values": {"infrared_active_lines": 15, "strongest_line_cm-1": null}, "structure": {"cell": {"a": 15.634, "b": 4.393, "c": 10.361, "beta": 130.79}, "sites": [["La", "4i", 0.1356, 0, 0.318], ["La", "4i", 0.1772, 0, 0.7362], ["Au", "4i", 0.4135, 0, 0.1278], ["As", "4i", 0.1463, 0, 0.0279], ["As", "4i", 0.4456, 0, 0.5459], ["O", "4i", 0.2769, 0, 0.628]], "relaxed_in": "r²SCAN", "starting_structure": "a calculated one, made by putting other elements into a structure from the Materials Project or the Crystallography Open Database and relaxing it with the learned potential PET-OMat"}, "ground_state": {"method": "r²SCAN", "program": "dft", "energy_above_hull_meV_per_atom": 0, "magnetic_order": "none"}, "notes_on_the_results": {"notes": ["In r²SCAN the gap is only 0.09 eV, under our limit of 0.1 eV, below which the response to a field may not be converged. So the spectrum's numbers are only as calculated, and none but the number of lines counts as a value.", "The second strongest line, at 262 cm⁻¹, is 86% as strong as the strongest, so a small error could make them change places.", "The Born charges, as means over directions and each element's atoms, are 4.41 for La, 0.21 for Au, −2.69 for As and −3.66 for O. A line's dipole needn't follow from the mean Born charges, since their principal values run from 3.13 to 5.21 for La, from −0.42 to 0.64 for Au and from −3.59 to −1.15 for As.", "The highest longitudinal wave lies at 386 cm⁻¹.", "The remaining notes are on the crystal's structure and ground state.", "In r²SCAN, a gap as narrow as this crystal's is often half the real one, or less."]}, "run_times": {"this_property": ["r²SCAN DFPT Γ-point phonons, permittivity and Born charges with their ground state (12 atoms, 160 k-points, further k-points of its own for the field's response): 5.6 min on 16 vCPUs (Intel Xeon)."]}}